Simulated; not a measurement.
{"formula": "TlPb2NpCl8", "space_group": "P2/m", "property": "magnetic ordering temperature, exchange couplings and magnons", "method": {"name": "r²SCAN+U (U = 1 eV on Np) fit to collinear orders' energies, with a classical Monte Carlo", "program": "The DFT code and UppASD 6.0.2", "known_error": "Our tests had too few crystals with such spins to give its error."}, "notes": ["These values belong to the calculated collinear order, which may well not be the real one, and another order would have others.", "The couplings are from the energies of collinear orders, with the relaxed crystal held. 12 runs were made, in cells of up to 24 atoms. The k-meshes have 12 to 16 points.", "The Curie–Weiss temperature is much rougher than an ordering temperature, and can have the wrong sign where couplings compete.", "With the same couplings, quantum spins S would have mean-field and Curie–Weiss temperatures (S + 1)/S times as large as these classical ones.", "With a U the couplings and magnons may still be too strong. Classical spins order too low, which can hide that in the temperature.", "The remaining notes are on the crystal's structure and ground state.", "The ground state's moments on neptunium are the spins alone, without the orbital moments that spin–orbit coupling brings. The real moments on neptunium, and their order, may be quite different, or they may vanish.", "With spin–orbit coupling a gap in r²SCAN+U is usually too narrow, so it needn't be nearer the real one than the gap without.", "r²SCAN+U can choose the wrong magnetic order, or give one to a crystal that really has none."], "caution": "Some of these results are doubtful; see the notes after them.", "structure": {"cell": {"a": 6.694, "b": 8.946, "c": 6.712, "beta": 90.57}, "sites": [["Tl", "1a", 0, 0, 0], ["Pb", "2l", 0.5, 0.2461, 0.5], ["Np", "1b", 0, 0.5, 0], ["Cl", "2m", 0.2681, 0, 0.6218], ["Cl", "2n", 0.244, 0.5, 0.6659], ["Cl", "4o", 0.2484, 0.2805, 0.148]], "relaxed_in": "r²SCAN+U (U = 1 eV on Np)", "starting_structure": "a calculated one from the Alexandria database"}, "values": {"curie_temperature_K": null}, "ground_state": {"method": "r²SCAN+U", "program": "dft", "energy_above_hull_meV_per_atom": 68, "magnetic_order": "ferromagnetic", "kind_of_order_is_decided_in_this_method": false}, "notes_on_the_results": {"notes": ["The fit is too poor for any of the figures below to be given as a value. Such a misfit comes from couplings of more than two spins, from orbitals that are filled differently in different orders, or from longer couplings than could be fitted.", "They are fitted to E = −Σ J e·e over pairs of unit vectors, so a positive J favours parallel spins. There are 3 couplings, out to 8.9 Å, which take in those of longer bonds. Of the couplings, 2 are too small to tell from none, and taken as none. The fit misses the energies by 0.04 meV per spin, where those energies span 0.12 meV per spin. The spins are Np 4.0 μB, by the orders' net moments. Spin–orbit coupling is left out, and the functional describes the f moments of Np badly, so what follows may be far from the truth.", "The chief couplings in meV, each with the first atom's number of such neighbours: Np–Np +0.03 (2 at 6.69 Å).", "All of one atom's couplings add up to: Np +0.06 meV.", "In the model this order is stable against every small turn, so no spiral, canting or other order lies lower.", "In a classical Monte Carlo (UppASD) it orders at 0.01 K, against 0.25 K in mean field. Its couplings of over a twentieth of the strongest join the spins only into chains. The Monte Carlo's figure then rests on what little holds the order together, and on the shape of the sample that was simulated, so it isn't given as a value. Whether and where the real crystal orders would also depend on quantum fluctuations and on the anisotropy, which is left out. The Curie–Weiss temperature is +0.25 K for these classical spins.", "Magnons, by UppASD's linear spin-wave theory without anisotropy: their band is 0.07 meV wide, and some spins twist almost freely, at least in one direction, so no stiffness is given for the long waves.", "The remaining notes are on the crystal's structure and ground state.", "The magnetic order is undecided, since the lowest states are too close to rank with confidence.", "The gap depends on the order: in r²SCAN+U and on the same k-points, another state, with opposed spins and no net moment, has a gap that is 0.05 eV wider."]}, "run_times": {"this_property": ["r²SCAN+U single point, 4 runs (24 atoms, 16 k-points, spin-polarised): 30 s to 2.4 min each on 16 vCPUs (Intel Xeon), summing to 5.5 min.", "r²SCAN+U single point, 8 runs (24 atoms, 12 k-points, spin-polarised): 75 s to 4.0 min each on 4 vCPUs (Intel Xeon), summing to 20 min.", "UppASD, classical Heisenberg Monte Carlo temperature scan with the model's ground state and spin waves (1 spin and 1 coupling per cell, supercells of some thousands of spins): 22 s on 16 vCPUs (AMD EPYC).", "Together these used 2.9 vCPU-hours."]}}